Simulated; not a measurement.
{"formula": "C8H14N4O", "space_group": "P-1", "property": "relaxed structure and formation energy", "method": {"name": "r²SCAN+rVV10", "program": "dft", "known_error": "On molecular and organic crystals with hydrogen in our tests, none with a Hubbard U, it put 14 formation energies 0.1 eV per atom below their measured enthalpies, and made volumes 5% too small, on average. Its competing phases and elements may have used any of our builds. Put on one zero, their energies agreed within 0.13 meV per atom in nine of ten, but about one magnetic run in fifty ended in another state."}, "notes": ["The hull is built from a list of measured and predicted phases of these elements, in the same method. Most of those were relaxed by a learned potential and then loosely by DFT, which in a few left the potential's cell as it was.", "The formation energy leaves out zero-point energy, which matters with so much hydrogen, and in our tests those of compounds rich in N–H bonds lay 0.06 to 0.19 eV per atom below their measured enthalpies.", "The cohesive energy is relative to free atoms, and not to free molecules.", "An organic compound can lie far above the hull and still keep, since its bonds change only over high barriers.", "The groups are judged by their atoms' distances, and leave out bonds to metals.", "A label such as C1 counts that element's sites, in the structure's order.", "The formation energy is relative to graphite, H₂ molecules, O₂ molecules and N₂ molecules.", "Our list of phases has no other structure of this formula, so none was compared.", "In a crystal of molecules, the gap in r²SCAN+rVV10 was typically 35 to 45% narrower than by G₀W₀ in our tests."], "values": {"formation_energy_eV_per_atom": -0.135, "energy_above_hull_meV_per_atom": 202, "cohesive_energy_eV_per_atom": 4.45, "band_gap_eV": 3.19, "gap_is_direct": false, "least_direct_gap_eV": 3.22, "density_g_per_cm3": 1.34, "volume_Å3_per_atom": 8.34, "magnetic_order": "none", "covalent_groups_of_non_metals_per_formula_unit": {"C8H14N4O": 1}, "dimensions_of_bonding": 0, "is_polar": false, "nearest_neighbours_Å": {"H–N": 1.02, "C–H": 1.09, "C–O": 1.24, "C–N": 1.28, "C–C": 1.49}, "neighbours": {"C1, C3, C5 and C6": "3 H at 1.09 to 1.10 Å and 1 C at 1.49 to 1.53 Å", "C2": "1 N at 1.28 Å and 2 C at 1.49 Å", "C4": "2 N at 1.30 and 1.35 Å (122° apart) and 1 C at 1.51 Å", "C7": "4 C (1 at 1.51 and 3 at 1.53 Å)", "C8": "1 O at 1.24 Å, 1 N at 1.34 Å (O–C–N 128°) and 1 C at 1.53 Å", "H1, H3, H4, H5, H6, H7, H8, H9, H10, H12, H13 and H14": "1 C at 1.09 to 1.10 Å", "H2": "1 N at 1.03 Å, facing 1 N at 2.19 Å (N–H···N 168°)", "H11": "1 N at 1.02 Å, facing 1 O at 1.85 Å (N–H···O 161°)", "O": "1 C at 1.24 Å", "N1 and N4": "1 H at 1.02 to 1.03 Å, 1 C at 1.34 to 1.35 Å and 1 N at 1.37 to 1.41 Å (C–N–N 114 to 118°)", "N2 and N3": "1 C at 1.28 to 1.30 Å and 1 N at 1.37 to 1.41 Å (C–N–N 106 to 118°)"}, "lowest_mixture_of_other_formulas": [{"formula": "NH3", "space_group": "P2_13", "share_of_atoms": 0.444, "formation_energy_eV_per_atom": -0.365, "structure_is_from": "the Materials Project"}, {"formula": "C", "share_of_atoms": 0.296}, {"formula": "NH3·H2O", "space_group": "Pbca", "share_of_atoms": 0.259, "formation_energy_eV_per_atom": -0.675}], "energy_above_that_mixture_meV_per_atom": 202}, "structure": {"cell": {"a": 5.675, "b": 8.677, "c": 10.106, "alpha": 66.91, "beta": 79.73, "gamma": 87.89}, "sites": [["C", "2i", 0.0265, 0.2685, 0.2157], ["C", "2i", 0.1766, 0.1375, 0.305], ["C", "2i", 0.2492, 0.1552, 0.4332], ["C", "2i", 0.2648, 0.8535, 0.1353], ["C", "2i", 0.2648, 0.6166, 0.3807], ["C", "2i", 0.3471, 0.2234, 0.7582], ["C", "2i", 0.4099, 0.7192, 0.2293], ["C", "2i", 0.4512, 0.61, 0.1407], ["H", "2i", 0.0102, 0.3758, 0.2465], ["H", "2i", 0.0583, 0.0608, 0.1064], ["H", "2i", 0.0991, 0.3134, 0.0984], ["H", "2i", 0.0967, 0.1885, 0.4984], ["H", "2i", 0.0862, 0.5815, 0.3735], ["H", "2i", 0.155, 0.783, 0.7674], ["H", "2i", 0.248, 0.6887, 0.4491], ["H", "2i", 0.2462, 0.3351, 0.7099], ["H", "2i", 0.2459, 0.1465, 0.8651], ["H", "2i", 0.3196, 0.0388, 0.5025], ["H", "2i", 0.3426, 0.6381, 0.946], ["H", "2i", 0.3585, 0.5021, 0.4308], ["H", "2i", 0.3865, 0.256, 0.3956], ["H", "2i", 0.3702, 0.1513, 0.6901], ["O", "2i", 0.429, 0.5171, 0.8312], ["N", "2i", 0.1788, 0.9858, 0.1654], ["N", "2i", 0.2202, 0.8281, 0.0232], ["N", "2i", 0.2453, 0.0067, 0.2811], ["N", "2i", 0.3342, 0.6794, 0.0287]], "relaxed_in": "r²SCAN+rVV10", "before_relaxation": {"source": "a measured one from the Crystallography Open Database", "space_group": "P-1", "cell": {"a": 5.905, "b": 8.956, "c": 10.322, "alpha": 68.42, "beta": 78.96, "gamma": 84.54}, "sites": [["C", "2i", 0.0244, 0.266, 0.2137], ["C", "2i", 0.1692, 0.1363, 0.2989], ["C", "2i", 0.2442, 0.159, 0.4203], ["C", "2i", 0.2604, 0.8517, 0.1352], ["C", "2i", 0.2702, 0.6289, 0.371], ["C", "2i", 0.3627, 0.2243, 0.7628], ["C", "2i", 0.4069, 0.7218, 0.2255], ["C", "2i", 0.4521, 0.6143, 0.1384], ["H", "2i", 0.0219, 0.3576, 0.2396], ["H", "2i", 0.074, 0.049, 0.117], ["H", "2i", 0.0869, 0.2937, 0.1162], ["H", "2i", 0.1146, 0.1894, 0.4764], ["H", "2i", 0.1236, 0.6039, 0.3605], ["H", "2i", 0.1284, 0.7701, 0.7692], ["H", "2i", 0.2498, 0.6929, 0.4284], ["H", "2i", 0.2634, 0.3155, 0.7316], ["H", "2i", 0.2936, 0.1532, 0.8526], ["H", "2i", 0.3107, 0.0613, 0.4762], ["H", "2i", 0.339, 0.638, 0.958], ["H", "2i", 0.3524, 0.5324, 0.4145], ["H", "2i", 0.3553, 0.2407, 0.3857], ["H", "2i", 0.3878, 0.1708, 0.6969], ["O", "2i", 0.4294, 0.511, 0.8361], ["N", "2i", 0.1685, 0.9812, 0.1663], ["N", "2i", 0.2206, 0.8268, 0.0263], ["N", "2i", 0.2366, 0.0077, 0.2766], ["N", "2i", 0.3389, 0.6805, 0.0297]]}}, "measured": ["Measured at 296 K: a = 5.905 Å, b = 8.956 Å, c = 10.322 Å, α = 68.42°, β = 78.96° and γ = 84.54° (Meyers et al., Acta Crystallographica C, 1996; COD 2005358). The relaxed volume is 9.6% smaller. In the measured cell, the relaxed fractional coordinates put every atom but H within 0.14 Å of its measured place, and every H within 0.30 Å. A measured place of H is often rough, above all where it was found with X-rays, which hardly see H and put it too near the atom that it is bonded to."], "notes_on_the_results": {"notes": ["DFT reaches this structure both by itself and after a learned potential has taken the relaxation's first steps. No distortion of lower symmetry was looked for, except any that an order of spins or orbitals brings, so the crystal may be unstable against one.", "Its volume ends 10% smaller than in the measured structure from which it began. The calculation leaves out thermal and zero-point expansion.", "The strongest bonds, judged by their lengths, form separate C₈H₁₄ON₄ groups, and the shortest contact between those is H–O at 1.85 Å. Between atoms other than H it is O–N at 2.83 Å.", "No moments survive from a start with parallel spins.", "The band gap is indirect, from the zone-boundary point k = (0.5, 0.5, 0.5) to the zone-boundary point k = (0, 0, 0.5). The least direct gap lies at a point near k = (0.38, 0.38, 0.33). Here k is in the reciprocal axes of the conventional cell."]}, "run_times": {"relaxation_and_ground_state": ["The learned potential PET-MAD, first guess at the structure, which DFT may not use (54 atoms): 37 s on 4 vCPUs (AMD EPYC).", "r²SCAN+rVV10 single point, 2 runs (54 atoms, 24 k-points, spin-polarised): 12 to 15 s each on 16 vCPUs (AMD EPYC).", "r²SCAN+rVV10 relaxation, 5 runs (54 atoms): from 7 s (16 k-points, 2 steps) to 30 s (24 k-points, 16 steps) on 16 vCPUs (AMD EPYC), summing to 95 s.", "r²SCAN+rVV10 single point with band energies, 2 runs (54 atoms, 24 k-points): 15 s (bands at 68 k-points) and 15 s (bands at 53 k-points) on 16 vCPUs (AMD EPYC).", "Together these used 43 vCPU-minutes."]}}